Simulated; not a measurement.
{"formula": "La2AgAuSi2", "space_group": "P-6m2", "property": "plasma frequency and Fermi velocity", "method": {"name": "r²SCAN", "program": "The DFT code and BoltzTraP2 26.3.1", "known_error": "In our tests on 28 metals, its plasma frequencies missed the measured ones by 13% in the median and were mostly too high, most of all in the magnets Fe and FeSn, at 1.7 and 2.6 times the measured."}, "notes": ["BoltzTraP2 interpolated the bands from 415 irreducible k-points. The sums over the Fermi surface are at 300 K, without spin–orbit coupling. The plasma frequency is Drude's, unscreened. All electrons are taken to have one mean free path λ, which isn't calculated. Correlations that make electrons heavier are left out."], "values": {"plasma_frequency_eV": 1.92, "rms_fermi_velocity_1e5_m_per_s": 3.36, "resistivity_times_mean_free_path_1e-16_ohm_m2": 57.8, "lowest_plasma_frequency_eV": 0.95, "highest_plasma_frequency_eV": 2.25, "resistivity_times_mean_free_path_along_best_axis_1e-16_ohm_m2": 43.2, "resistivity_times_mean_free_path_along_worst_axis_1e-16_ohm_m2": 179}, "structure": {"cell": {"a": 4.417, "c": 8.357}, "sites": [["La", "2g", 0, 0, 0.2508], ["Ag", "1c", "1/3", "2/3", 0], ["Au", "1f", "2/3", "1/3", 0.5], ["Si", "1d", "1/3", "2/3", 0.5], ["Si", "1e", "2/3", "1/3", 0]], "relaxed_in": "r²SCAN", "starting_structure": "a calculated one from the Open Quantum Materials Database"}, "ground_state": {"method": "r²SCAN", "program": "dft", "energy_above_hull_meV_per_atom": 4, "magnetic_order": "none"}, "notes_on_the_results": {"notes": ["The plasma frequency is 2.25 eV in the ab plane and 0.95 along c, with a root mean square of 1.92. On their own k-mesh, these sums have 0.29 states per eV and atom at the Fermi level.", "The resistivity times λ is 43.2 × 10⁻¹⁶ Ω m² in the ab plane and 179 along c, with a harmonic mean of 57.8.", "The remaining notes are on the crystal's structure and ground state.", "The crystal's relaxation began in space group P3m1 with 6 atoms in the primitive cell, and ended within 0.03 Å of the higher symmetry of space group P-6m2."]}, "run_times": {"this_property": ["r²SCAN single point with band energies, 2 runs (6 atoms, 375 k-points): 20 s (bands at 69 k-points) and 36 s (bands at 192 k-points) on 4 vCPUs (AMD EPYC).", "r²SCAN single point with band energies, 3 runs (6 atoms, 375 k-points): from 12 s (bands at 320 k-points) to 19 s (bands at 415 k-points) on 16 vCPUs (AMD EPYC), summing to 47 s.", "BoltzTraP2, band interpolation and Boltzmann transport, 3 runs (6 atoms, 6 bands): from 6 s (69 irreducible k-points) to 8 s (415 irreducible k-points) on 4 vCPUs (AMD EPYC), summing to 21 s.", "Together these used 18 vCPU-minutes."]}}